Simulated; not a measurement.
{"material": "amorphous SiO₂/largely crystalline HfO₂ with an oxide layer of 75% C and 25% Lu", "family": "dipole layers between amorphous silica and largely crystalline hafnia", "design": {"dopant": "Lu", "codopant": "C", "share": 75}, "added_cations_1e14_per_cm2": {"C": 5.44, "Lu": 1.81}, "method": "Learned potentials made this structure. NEP89 quenched the two films, and PET-MAD relaxed them, and then, with every mass set to 25 u, melted the middle of the stack at 5000 K, held it at 3200 K for 4.5 ps, cooled it to 1400 K in 9 ps and then to 100 K, and relaxed it. r²SCAN at 500 eV (PAW, Γ point, dipole correction) then relaxed it for up to 12 steps, towards 0.12 eV/Å. Atoms tagged 0 stayed where the potentials put them, and those tagged 2 moved as one body. The undoped stacks' and crystalline oxides' values were calculated beforehand in the DFT code, with the same PAW files. A threshold shift is the vacuum step of a blank, which is the same stack with a layer of HfO₂, less this stack's. In trials with C alone, no chain of bonds joined the silica to the hafnia in 12 of 16 cells. The shift of such a cell is that of two separate faces with the oxide between them, and not of a bonded gate stack. About half of the carbon was free CO₂.", "check_against_measurements": "This method missed its check: for six elements, differences between mean shifts were 0.32 V off, where 0.25 was allowed and predicting no change gives 0.44. That supports a large change's direction, and not its size. The other quantities are unchecked. No measured shift was compared for C. No measured shift was compared for Lu.", "limits": "There is no silicon channel, gate metal or fixed charge, and the layer was put at the interface by hand. The potentials have no explicit long-range electrostatics. PET-MAD's energies favour large dipoles more than r²SCAN's do, so it probably exaggerates differences between layers. The slab's free faces can set its gap. The melt's height is fixed by an assumed volume for each oxide, which the added thickness mostly repeats.", "note": "This is one small glass. Its step scatters from glass to glass by 0.6 to 1.2 V, depending on the layer, so only the mean of many is a prediction. A state's shares are as the DFT code divides it among the atoms, and another division would give other shares.", "zero_of_the_shifts": "The blank only adds HfO₂ to HfO₂, which should shift nothing, yet its vacuum step lies 0.26 ± 0.05 V from that of the stack with no layer, for an unknown cause. So the zero of these shifts is unsure by about that much, and those from the blank were mostly more negative than the measured ones.", "threshold_shift_of_all_cells_V": {"mean": -0.466, "standard_error": 0.112, "cells": 119, "mean_from_the_stack_with_no_layer": -0.196}, "r2SCAN": {"vacuum_step_hafnia_less_silica_eV": 0.929, "slab_gap_eV": 3.018, "highest_filled_state_shares": {"O": 0.95, "Si": 0.0, "Hf": 0.05, "C": 0.0, "Lu": 0.0}, "lowest_empty_state_shares": {"O": 0.5, "Si": 0.05, "Hf": 0.0, "C": 0.46, "Lu": 0.0}, "threshold_shift_V": -2.825, "largest_force_left_eV_per_angstrom": 1.738, "dopants": {"C": {"effective_coordination_number": 2.47, "oxygen_bond_angstrom": 1.231, "share_of_its_oxygens_on_Si": 0.07, "share_of_its_oxygens_on_Hf": 0.53}, "Lu": {"effective_coordination_number": 5.19, "oxygen_bond_angstrom": 2.207, "share_of_its_oxygens_on_Si": 0.09, "share_of_its_oxygens_on_Hf": 0.64}}, "Si_O_Si_bridges": 46, "oxygens_on_one_Si": 4, "O_O_bonds": 0}, "structure_from_the_learned_potentials": {"cell_angstrom": [10.5, 10.5, 30.0], "elements": "O O O O Si Si O Si Si Si Si O O Si O O O O Si O O O Si O O O Si Si O Si Si Si Si O O O O Si O O O Si O Si O O O O Si O O O O O O Si Si O Si O O O O O Si O O O O Si O O Hf O O O O O O O O O O O O O O Hf O Hf O Hf O O Hf O O O O O Hf Hf O Hf O O O O O Hf O Hf Hf Hf O Hf O Hf O Hf O O O O O O Hf Hf Hf O Hf O O O Hf Hf Hf O O O O Hf Hf O O C O O O O O Lu Lu O C O C O O O O O C C O C O", "tags": "11100110101111110100100100100100010101110111101110000011010011101010010111211112112221122211221212112121222222211222121212121112221211212112111211111111111111111111111", "positions_angstrom": [[1.271, 4.239, 13.203], [10.375, 6.404, 13.517], [10.407, 2.215, 14.495], [1.158, 9.436, 7.279], [10.282, 9.322, 8.085], [6.752, 5.894, 12.475], [3.418, 0.128, 12.654], [3.871, 9.848, 6.593], [0.421, 2.847, 13.162], [7.702, 5.45, 6.545], [3.77, 0.222, 9.473], [4.037, 6.688, 10.808], [1.049, 5.828, 11.11], [9.164, 7.537, 13.516], [4.477, 8.333, 12.766], [9.697, 3.103, 12.104], [6.388, 6.367, 6.346], [0.82, 9.946, 12.022], [8.786, 3.986, 8.938], [4.925, 8.612, 6.423], [10.31, 4.4, 9.277], [4.45, 1.598, 8.915], [5.206, 7.167, 7.106], [8.701, 0.06, 11.512], [5.641, 7.363, 8.671], [8.546, 9.056, 5.505], [4.031, 6.833, 12.438], [4.771, 2.083, 7.401], [7.656, 3.997, 5.81], [1.185, 4.878, 9.859], [1.164, 9.407, 5.667], [3.706, 4.853, 8.001], [9.131, 0.048, 5.908], [4.851, 4.908, 9.167], [3.899, 6.18, 7.066], [7.982, 3.623, 10.247], [9.299, 10.493, 7.538], [8.114, 3.289, 11.817], [6.176, 10.227, 12.611], [5.204, 5.862, 13.027], [9.624, 7.906, 7.625], [9.925, 9.519, 11.282], [2.576, 6.513, 13.052], [7.573, 0.544, 12.605], [4.697, 9.885, 10.505], [0.422, 7.996, 5.259], [2.43, 0.651, 10.297], [6.609, 6.202, 10.866], [5.335, 6.313, 9.878], [3.931, 3.467, 7.17], [6.352, 2.299, 7.269], [4.395, 0.877, 6.358], [0.125, 0.099, 5.202], [2.744, 9.601, 5.408], [4.568, 8.72, 16.183], [2.034, 0.476, 11.881], [9.46, 7.758, 5.989], [9.473, 8.188, 12.035], [7.792, 2.586, 6.616], [8.871, 6.288, 5.769], [7.465, 4.471, 12.684], [7.188, 2.022, 12.093], [7.653, 6.931, 13.276], [8.246, 1.367, 5.626], [4.72, 9.79, 12.135], [8.867, 2.793, 7.827], [1.547, 1.889, 12.456], [2.251, 5.004, 8.7], [7.91, 5.144, 8.15], [1.149, 5.788, 12.786], [3.472, 9.816, 8.181], [10.312, 9.364, 9.705], [9.174, 1.112, 15.666], [2.934, 4.076, 19.287], [1.552, 9.465, 24.796], [2.038, 3.448, 10.546], [3.671, 7.694, 19.003], [5.361, 4.947, 18.67], [8.408, 5.974, 21.085], [6.795, 5.967, 24.798], [3.146, 9.278, 21.163], [9.095, 8.36, 14.862], [1.867, 7.714, 22.979], [9.61, 9.47, 24.746], [9.606, 5.974, 24.753], [3.534, 0.692, 19.278], [8.518, 2.49, 21.195], [5.647, 0.717, 24.367], [4.397, 4.224, 22.786], [8.239, 5.97, 23.276], [5.774, 9.477, 20.759], [4.722, 7.845, 20.778], [4.397, 0.717, 22.781], [7.123, 4.219, 22.983], [7.161, 5.966, 19.196], [7.122, 0.718, 22.982], [1.021, 4.659, 16.232], [4.353, 5.977, 24.744], [0.404, 5.859, 20.992], [4.74, 0.523, 16.01], [5.651, 4.218, 24.37], [2.083, 2.213, 19.547], [7.121, 7.719, 22.985], [4.609, 4.268, 20.513], [1.87, 0.717, 22.978], [9.649, 0.718, 22.792], [9.609, 2.468, 24.747], [6.796, 9.469, 24.798], [1.868, 4.221, 22.973], [2.985, 9.466, 23.262], [4.354, 9.47, 24.735], [9.638, 0.851, 20.677], [2.314, 9.391, 19.343], [0.404, 0.716, 24.373], [9.648, 4.221, 22.793], [5.647, 7.718, 24.371], [6.48, 0.404, 18.608], [0.405, 4.217, 24.374], [1.472, 1.634, 17.54], [0.402, 7.716, 24.377], [0.946, 7.882, 19.557], [1.551, 5.963, 24.797], [8.934, 9.465, 21.129], [1.552, 2.47, 24.79], [3.284, 2.402, 21.179], [0.454, 2.564, 20.643], [9.653, 4.365, 17.265], [2.988, 5.968, 23.265], [8.237, 9.469, 23.275], [4.354, 2.469, 24.735], [9.643, 4.196, 20.619], [6.796, 2.468, 24.794], [5.833, 6.145, 20.748], [8.626, 7.5, 18.972], [8.239, 2.468, 23.273], [9.702, 7.614, 20.645], [2.986, 2.47, 23.26], [3.219, 5.983, 21.1], [8.75, 2.734, 16.585], [9.65, 7.715, 22.792], [8.372, 4.376, 18.967], [1.82, 5.906, 19.593], [4.973, 0.852, 20.653], [4.396, 7.717, 22.783], [0.348, 0.159, 16.298], [4.649, 9.882, 16.117], [8.114, 0.585, 14.097], [3.172, 5.189, 15.853], [7.969, 10.296, 17.024], [2.125, 9.982, 17.346], [5.848, 4.836, 15.764], [8.27, 7.914, 16.842], [4.501, 6.34, 17.347], [8.843, 5.937, 16.625], [1.328, 0.449, 17.069], [6.441, 7.138, 17.628], [2.988, 3.252, 11.235], [3.983, 3.121, 11.772], [0.936, 0.24, 19.886], [0.4, 4.492, 18.893], [5.123, 3.037, 14.497], [2.13, 6.172, 17.49], [5.465, 3.933, 15.133], [7.647, 0.337, 18.228], [5.75, 2.648, 20.508], [2.083, 5.295, 16.49], [8.681, 0.762, 18.885]]}, "structure_after_r2SCAN": {"cell_angstrom": [10.5, 10.5, 30.0], "elements": "O O O O Si Si O Si Si Si Si O O Si O O O O Si O O O Si O O O Si Si O Si Si Si Si O O O O Si O O O Si O Si O O O O Si O O O O O O Si Si O Si O O O O O Si O O O O Si O O Hf O O O O O O O O O O O O O O Hf O Hf O Hf O O Hf O O O O O Hf Hf O Hf O O O O O Hf O Hf Hf Hf O Hf O Hf O Hf O O O O O O Hf Hf Hf O Hf O O O Hf Hf Hf O O O O Hf Hf O O C O O O O O Lu Lu O C O C O O O O O C C O C O", "tags": "11100110101111110100100100100100010101110111101110000011010011101010010111211112112221122211221212112121222222211222121212121112221211212112111211111111111111111111111", "positions_angstrom": [[1.296, 4.173, 13.207], [10.403, 6.318, 13.458], [10.716, 1.79, 14.352], [1.158, 9.436, 7.279], [10.282, 9.322, 8.085], [6.784, 5.858, 12.462], [3.483, 0.136, 12.621], [3.871, 9.848, 6.593], [0.478, 2.769, 13.141], [7.702, 5.45, 6.545], [3.834, 0.197, 9.466], [4.066, 6.664, 10.812], [1.124, 5.775, 11.109], [9.231, 7.472, 13.468], [4.457, 8.311, 12.758], [9.702, 3.021, 12.157], [6.388, 6.367, 6.346], [0.798, 10.029, 12.07], [8.786, 3.986, 8.938], [4.925, 8.612, 6.423], [10.269, 4.524, 9.233], [4.45, 1.598, 8.915], [5.206, 7.167, 7.106], [8.702, 0.047, 11.432], [5.641, 7.363, 8.671], [8.546, 9.056, 5.505], [4.065, 6.788, 12.439], [4.771, 2.083, 7.401], [7.656, 3.997, 5.81], [1.191, 4.806, 9.855], [1.164, 9.407, 5.667], [3.706, 4.853, 8.001], [9.131, 0.048, 5.908], [4.884, 4.907, 9.131], [3.899, 6.18, 7.066], [8.029, 3.568, 10.257], [9.299, 10.493, 7.538], [8.125, 3.228, 11.83], [6.25, 10.134, 12.578], [5.256, 5.859, 13.039], [9.624, 7.906, 7.625], [9.946, 9.522, 11.269], [2.624, 6.441, 13.077], [7.618, 0.496, 12.599], [4.76, 9.863, 10.496], [0.422, 7.996, 5.259], [2.444, 0.521, 10.248], [6.632, 6.167, 10.851], [5.352, 6.293, 9.87], [3.931, 3.467, 7.17], [6.352, 2.299, 7.269], [4.395, 0.877, 6.358], [0.125, 0.099, 5.202], [2.744, 9.601, 5.408], [4.435, 7.665, 15.816], [2.111, 0.422, 11.834], [9.46, 7.758, 5.989], [9.546, 8.17, 12.01], [7.792, 2.586, 6.616], [8.871, 6.288, 5.769], [7.507, 4.443, 12.672], [7.177, 1.985, 12.139], [7.705, 6.91, 13.229], [8.246, 1.367, 5.626], [4.778, 9.758, 12.13], [8.867, 2.793, 7.827], [1.714, 1.994, 12.215], [2.251, 5.004, 8.7], [7.91, 5.144, 8.15], [1.2, 5.723, 12.768], [3.472, 9.816, 8.181], [10.366, 9.356, 9.699], [9.464, 0.666, 15.605], [3.458, 3.667, 19.091], [2.101, 9.007, 24.645], [1.765, 3.318, 10.433], [4.034, 7.075, 18.874], [5.941, 4.38, 18.544], [8.918, 5.513, 20.936], [7.344, 5.509, 24.648], [3.62, 8.788, 20.987], [9.228, 8.304, 14.812], [2.416, 7.256, 22.828], [10.159, 9.012, 24.595], [10.156, 5.516, 24.602], [4.063, 0.228, 19.107], [9.085, 2.041, 21.04], [6.196, 0.259, 24.216], [4.946, 3.766, 22.635], [8.788, 5.512, 23.126], [6.244, 8.957, 20.57], [5.173, 7.338, 20.636], [4.946, 0.259, 22.63], [7.672, 3.761, 22.832], [7.643, 5.493, 19.097], [7.671, 0.26, 22.832], [1.426, 4.112, 16.077], [4.902, 5.519, 24.593], [0.934, 5.445, 20.865], [4.78, -0.616, 15.229], [6.2, 3.76, 24.219], [2.635, 1.778, 19.362], [7.67, 7.261, 22.834], [5.113, 3.769, 20.416], [2.419, 0.259, 22.828], [10.198, 0.26, 22.642], [10.158, 2.01, 24.596], [7.345, 9.011, 24.648], [2.417, 3.763, 22.822], [3.534, 9.008, 23.112], [4.903, 9.012, 24.585], [10.212, 0.421, 20.558], [2.81, 8.949, 19.166], [0.954, 0.258, 24.223], [10.197, 3.763, 22.643], [6.196, 7.26, 24.22], [7.026, 0.152, 18.714], [0.954, 3.759, 24.223], [1.857, 1.205, 17.393], [0.951, 7.258, 24.226], [1.392, 7.467, 19.381], [2.1, 5.505, 24.646], [9.479, 9.033, 20.979], [2.101, 2.012, 24.639], [3.803, 1.966, 20.999], [1.003, 2.153, 20.429], [10.08, 3.957, 17.153], [3.537, 5.51, 23.114], [8.786, 9.011, 23.124], [4.903, 2.011, 24.584], [10.183, 3.766, 20.472], [7.345, 2.01, 24.643], [6.316, 5.659, 20.608], [9.024, 7.087, 18.879], [8.788, 2.01, 23.122], [10.192, 7.172, 20.51], [3.535, 2.012, 23.11], [3.725, 5.518, 20.97], [9.138, 2.33, 16.45], [10.199, 7.257, 22.642], [8.862, 3.927, 18.845], [2.331, 5.526, 19.456], [5.522, 0.382, 20.494], [4.946, 7.259, 22.632], [0.709, -0.242, 16.155], [4.586, 8.787, 15.535], [8.26, 0.454, 14.048], [3.644, 4.378, 15.825], [8.282, 9.944, 16.975], [2.51, 9.563, 17.172], [6.364, 4.392, 15.586], [8.64, 7.517, 16.839], [4.936, 5.675, 17.252], [9.263, 5.545, 16.496], [1.706, 0.027, 16.917], [6.796, 6.694, 17.506], [2.549, 3.003, 11.372], [3.676, 3.15, 11.714], [1.496, -0.191, 19.748], [0.872, 4.156, 18.727], [5.804, 2.29, 14.794], [2.587, 5.639, 17.258], [6.067, 3.336, 15.193], [8.141, -0.008, 18.209], [6.283, 2.19, 20.464], [2.529, 4.665, 16.358], [9.272, 0.306, 18.741]]}, "run_times": ["melt and quench of 2 cells with the learned potential PET-MAD, 64 runs (167 atoms): 2,391 to 5,762 s each on 4 vCPUs (AMD EPYC, Intel Xeon).", "r²SCAN relaxation, 122 runs (167 atoms): 195 to 1,183 s each on 16 vCPUs (AMD EPYC, Intel Xeon).", "HSE06 single point, 4 runs (167 atoms): 502 to 599 s each on 16 vCPUs (AMD EPYC).", "r²SCAN relaxation (167 atoms): 534 s on 16 vCPUs (AMD EPYC)."]}